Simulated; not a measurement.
{"formula": "Na2CrO4", "space_group": "Cmcm", "property": "spin–orbit splittings at the band edges", "method": {"name": "r²SCAN with spin–orbit coupling", "program": "dft", "known_error": "In our tests on 11 semiconductors with no atom heavier than tellurium, r²SCAN's split-off energies were typically 5% under the measured ones (in Carrier and Wei, arXiv:cond-mat/0403409), while its gaps are usually too narrow, and its spin splittings have had only one test against measurement (Sakano et al., arXiv:1205.3005)."}, "notes": ["The bands, and so the gap, were made self-consistent with spin–orbit coupling, with no atom moved.", "The crystal has an inversion, which with time reversal keeps every level twofold, so no band's spins are split.", "Coordinates of k are in the reciprocal axes of the conventional cell.", "The remaining notes are on the crystal's structure and ground state.", "In a chromate or an alkali metal's vanadate, the gap in r²SCAN can be too wide, as four were by 15 to 23% in our tests."], "structure": {"cell": {"a": 5.839, "b": 9.152, "c": 7.085}, "sites": [["Na", "4a", 0, 0, 0], ["Na", "4c", 0, 0.3139, 0.25], ["Cr", "4c", 0, 0.6458, 0.25], ["O", "8f", 0, 0.2506, 0.5629], ["O", "8g", 0.2297, 0.5405, 0.25]], "relaxed_in": "r²SCAN", "starting_structure": "a measured one from the Crystallography Open Database"}, "values": {"r²SCAN_gap_without_the_coupling_eV": 3.12, "r²SCAN_gap_with_the_coupling_eV": 3.12, "valence_top_at": "zone-boundary point k = (0, 1, 0)", "conduction_bottom_at": "zone-boundary point k = (0, 1, 0)", "valence_spin_splitting_meV": 0, "valence_spin_splitting_coefficient_α_eV_Å": 0, "conduction_spin_splitting_meV": 0, "conduction_spin_splitting_coefficient_α_eV_Å": 0}, "ground_state": {"method": "r²SCAN", "program": "dft", "energy_above_hull_meV_per_atom": 0, "magnetic_order": "none"}, "notes_on_the_results": {"notes": ["Without the coupling, the conduction edge at the zone-boundary point k = (0, 1, 0) has three levels within 263 meV. With it, the second pair of levels there lies 163 meV higher than the first, and the third 263 meV higher. The closest fit to one threefold level has a split-off energy of 1.1 meV. That doesn't count as a value, since unrelated levels can fit so small an energy by chance.", "Without the coupling, the valence edge isn't a threefold level that lies clear of the other bands, so it gets no split-off energy."]}, "run_times": {"this_property": ["r²SCAN+SOC single point with band energies (14 atoms, 48 k-points, with a search for the band edges over many further k-points): 9 s on 16 vCPUs (AMD EPYC)."]}}